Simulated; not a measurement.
{"formula": "Cr4Mn2Ga3N3", "space_group": "C2/c", "property": "electric field gradients and quadrupole couplings", "method": {"name": "r²SCAN", "program": "dft", "known_error": "In our tests on 74 crystals, none a known magnet or with a U, 83 quadrupole couplings lay typically 10% from the measured ones, but small ones can be far off, and in four salts with nearly degenerate d orbitals Fe's Mössbauer splittings were mostly 1.6 to 3 times too large."}, "notes": ["The gradients are for atoms at rest. Vzz is the tensor's principal value of largest size. A coupling is the size of eQVzz/h, for the isotope's tabulated quadrupole moment Q (Stone, IAEA, INDC(NDS)-0833, 2021). A site's number counts its element's sites in the structure's order.", "The gradients are those of the magnetic state, whose order, uneven filling of the orbitals or slight distortion can give a site a gradient or an asymmetry that the structure's symmetry forbids. Where it makes a site's atoms differ, the largest is given. An NQR line leaves out the hyperfine field of that order, which would split it.", "The remaining notes are on the crystal's structure and ground state.", "r²SCAN can give a metal moments that are too large, or that the real one lacks, and can choose the wrong order."], "structure": {"cell": {"a": 8.699, "b": 5.063, "c": 13.185, "beta": 102.73}, "sites": [["Cr", "8f", 0.1107, 0.0852, 0.0832], ["Cr", "8f", 0.2233, 0.0828, 0.4166], ["Mn", "8f", 0.049, 0.418, 0.9013], ["Ga", "4e", 0, 0.9454, 0.25], ["Ga", "8f", 0.1812, 0.4023, 0.25], ["N", "4c", 0.25, 0.25, 0], ["N", "8f", 0.0834, 0.2496, 0.5001]], "relaxed_in": "r²SCAN", "starting_structure": "a calculated one from the Open Quantum Materials Database"}, "values": {"sites": {"Cr1": {"Vzz_1e21_V_per_m2": 0.96, "asymmetry": 0.7, "isotope": "53Cr", "quadrupole_coupling_size_MHz": 3.5, "highest_NQR_line_MHz": 1.89}, "Cr2": {"Vzz_1e21_V_per_m2": 0.99, "asymmetry": 0.79, "isotope": "53Cr", "quadrupole_coupling_size_MHz": 3.58, "highest_NQR_line_MHz": 1.97}, "Mn": {"Vzz_1e21_V_per_m2": -1.03, "asymmetry": 0.44, "isotope": "55Mn", "quadrupole_coupling_size_MHz": 8.2, "highest_NQR_line_MHz": 2.38}, "Ga1": {"Vzz_1e21_V_per_m2": -13.0, "asymmetry": 0.21, "Vzz_axis": "at 37° to its shortest bond (to Cr)", "isotope": "69Ga", "quadrupole_coupling_size_MHz": 53.8, "highest_NQR_line_MHz": 27.1}, "Ga2": {"Vzz_1e21_V_per_m2": -12.9, "asymmetry": 0.2, "Vzz_axis": "at 43° to its shortest bond (to Mn)", "isotope": "69Ga", "quadrupole_coupling_size_MHz": 53.5, "highest_NQR_line_MHz": 26.9}, "N1": {"Vzz_1e21_V_per_m2": -0.32, "asymmetry": 0.75, "isotope": "14N", "quadrupole_coupling_size_MHz": 0.157, "highest_NQR_line_MHz": 0.147}, "N2": {"Vzz_1e21_V_per_m2": 0.75, "asymmetry": 0.49, "isotope": "14N", "quadrupole_coupling_size_MHz": 0.37, "highest_NQR_line_MHz": 0.323}}}, "ground_state": {"method": "r²SCAN", "program": "dft", "energy_above_hull_meV_per_atom": 50, "magnetic_order": "antiferromagnetic"}, "notes_on_the_results": {"notes": ["By Löwdin's projections, Ga1's p orbital along the axis of Vzz holds 1.07 electrons, and the two across it 0.69 each on average; Ga2's p orbital along the axis of Vzz holds 1.07 electrons, and the two across it 0.69 each on average. These counts move charge from anions to cations, so they compare only between sites with like neighbours, and to about 0.03 electron. In our tests such counts followed large changes of a gradient, but not always those of about 10%.", "At Cr1, Cr2, Mn, N1 and N2, a coarser mesh of k-points may change the gradient by up to a quarter, or by 0.04 × 10²¹ V/m² where it is small."]}, "run_times": {"this_property": ["r²SCAN single point with electric field gradients, 2 runs (24 atoms, spin-polarised): 3.6 min (300 k-points) and 7.7 min (672 k-points) on 16 vCPUs (Intel Xeon).", "r²SCAN single point (24 atoms, 300 k-points, spin-polarised): 5.7 min on 16 vCPUs (Intel Xeon).", "Together these used 4.5 vCPU-hours."]}}